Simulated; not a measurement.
{"formula": "Sc5Bi4Te", "space_group": "I4/m", "property": "phonon-limited electrical resistivity", "method": {"name": "Harmonic phonons and their coupling to the electrons by linear response in r²SCAN, without spin–orbit coupling, and then the Boltzmann equation, whose result our own script scales to the converged plasma energy", "program": "dft", "known_error": "In our tests it gave 0.35 to 1.6 times the measured resistivities of 37 compounds, and typically 0.85 times."}, "notes": ["The mesh of phonons stands for a supercell 12 Å wide. The electrons' smearing of 0.4 eV, with which the phonons were calculated, can hide a weak charge-density wave. For the sums over the Fermi surface, the phonons and their coupling were interpolated onto a much denser mesh.", "The resistivity that is given without an axis is the inverse of the conductivity's mean over directions, the mean free path is a mean too, and the plasma energy a root mean square.", "Spin–orbit coupling is left out, which may matter with Bi.", "In our tests on 20 superconductors, λ in r²SCAN was typically 1.5 times the value inferred from experiment."], "structure": {"cell": {"a": 9.421, "c": 5.958}, "sites": [["Sc", "2a", 0, 0, 0], ["Sc", "8h", 0.1986, 0.3992, 0], ["Bi", "8h", 0.1, 0.7006, 0], ["Te", "2b", 0, 0, 0.5]], "relaxed_in": "r²SCAN+rVV10", "starting_structure": "a calculated one from the Alexandria database"}, "values": {"resistivity_300K_microohm_cm": 25, "resistivity_by_axis_300K_microohm_cm": {"a": 24, "c": 25}, "resistivity_rise_300K_percent_per_K": 0.36, "resistivity_77K_microohm_cm": 3.7, "resistivity_of_8nm_wire_along_best_of_three_axes_300K_microohm_cm": 45, "current_weighted_mean_free_path_300K_nm": 13, "drude_lifetime_300K_fs": 22, "electronic_thermal_conductivity_by_wiedemann_franz_300K_W_per_m_K": 30, "plasma_energy_eV": 3.0, "plasma_energy_by_axis_eV": {"a": 3.0, "c": 3.0}, "root_mean_square_fermi_speed_1e6_m_per_s": 0.56, "states_of_both_spins_at_fermi_level_per_eV_per_atom": 0.29, "electron_phonon_coupling_lambda": 0.16, "transport_electron_phonon_coupling": 0.2, "phonon_energy_below_which_half_of_the_transport_coupling_lies_meV": 21, "phonon_energy_below_which_half_of_the_resistivity_at_77K_lies_meV": 19}, "ground_state": {"method": "r²SCAN+rVV10", "program": "dft", "energy_above_hull_meV_per_atom": 8, "magnetic_order": "none"}, "notes_on_the_results": {"notes": ["The values aren't for the structure given, but for the one to which it relaxes again in r²SCAN without dispersion forces, where its volume is 1.4% larger.", "In μΩ cm, the resistivity is 1207 times the transport coupling, λ_tr, over the square of the plasma energy in eV, times 0.95 for how fully 300 K excites the phonons, and times 0.98 for the rest: the current favours the states that scatter least, and the bands change within kT of the Fermi level. The rise with temperature and the value at 77 K are by Ziman's formula, which at 77 K lay 10 to 80% above the full Boltzmann equation in our tests.", "The wire is a square one along c, the best of three directions at right angles, whose walls scatter every electron diffusely. Wires in other directions may differ: in our two tests on cubic metals, they gave up to 7% more in NiAl, and about twice as much in ReO₃.", "The mean free path isn't scaled to the converged plasma energy, and its convergence with the mesh for the Fermi surface wasn't checked. With an eighth of the points on the mesh for the Fermi surface, the resistivity comes out 3% lower, and changes by up to 4% along single directions, and the wire's differs by 3%. The full mesh's density of states is within 3% of the converged one. The phonons' own mesh wasn't refined."]}, "run_times": {"this_property": ["r²SCAN single point, 2 runs (10 atoms): 7 s (32 k-points) and 21 s (320 k-points) on 4 vCPUs (Intel Xeon).", "r²SCAN relaxation (10 atoms, 160 k-points, 4 steps): 8 s on 16 vCPUs (AMD EPYC).", "r²SCAN DFPT electron–phonon coupling with its ground state, Boltzmann resistivity and Eliashberg equations (10 atoms, 6×6×6 k-mesh, 2×2×2 q-mesh, 14×14×14 fine k- and q-mesh): 26 min on 60 vCPUs (Intel Xeon).", "Together these used 26 vCPU-hours."]}}